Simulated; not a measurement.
{"property": "how strain changes a hop's barrier", "host": "wurtzite BeO", "formula": "BeO", "defect": "an interstitial B", "symbol": "B_i", "method": "Plane-wave PAW DFT, in a supercell of 224 sites with one k-point away from Γ, Gaussian smearing of 0.01 eV and no symmetry, at 0 K and without vibrations, dispersion or spin–orbit coupling. The starts are the lowest form and the highest saddle of the lowest path for long-range travel that a search with elastic bands had found in r²SCAN, without strain and with an older build. r²SCAN relaxed the atoms to 0.005 eV/Å without strain, and to 0.01 at each strain of the series. The saddle, to twice those forces, came from a minimum-mode search that tested its curvature and order once but not its ends, and was mostly followed by relaxations across that mode and our own Newton steps along it. HSE06 and PBEsol each moved the atoms again, without strain. Each method has its own lattice and elastic constants, and its cutoff's middle is 570 eV in r²SCAN, 510 eV in HSE06 and 510 eV in PBEsol. Each relaxed cell was searched for lower electronic states. A strained one starts from the unstrained structure and magnetic order, so another form may come lower under strain. Dipoles come from the stress less the perfect supercell's, averaged over the defect's own symmetry. Charged formation energies have Kumagai and Oba's correction, with r²SCAN's static permittivity and its slope in the strain. Their dipoles take the band edge's own slope, in place of the program's estimated offset. A barrier is a plain difference of energies.", "known_error": "This kind missed its check against measurements. The main methods missed five measured migration volumes, all small, by 93% of their mean size on average. Only one was in a host with a gap, germanium, where r²SCAN has the right sign but over twice the size. No saddle's anisotropy was checked. A migration volume can depend on the supercell's size, mostly in oxides and Ge. In r²SCAN a larger supercell changed 13 of 77 migration volumes by over 10% and 0.5 Å³, with a median of 19% among those. Ten of them were among the 32 in oxides, and two among the five in Ge.", "definitions": "Strain and stress are positive in tension. The conventional cell's a lies along x and its b in the plane of x and y, and tensors are listed as xx, yy, zz, yz, xz and xy. The elastic dipole is minus the formation energy's slope in the strain, with the atoms' chemical potentials fixed. The relaxation volume is that energy's slope in the pressure, where 1 Å³ is 6.24 meV/GPa. It's the crystal's change of volume at a fixed number of sites. An atom's listed neighbours are only its nearest, and may leave out bonds that are over about a tenth longer. A charged defect's values depend on where its electrons go, and have the Fermi level tied to the valence band's top unless they name the conduction band. Where a strain splits either edge, dipoles and slopes take its mean. The barrier is the saddle's energy over the lowest form's, which needn't lie beside it, and leaves out the defect's formation. The migration dipole is the saddle's less the mean over the lowest form's orientations, and a positive migration volume means that pressure raises the barrier. Under biaxial strain the crystal is a film on the named plane with a free face, and under uniaxial stress a bar along the named direction with free sides, both by linear elasticity. Slopes are for the printed orientation under each equivalent plane or direction. The series takes at each sign the one that lowers the energy most, as if the defect could turn, and does so for the form and the saddle separately, so it gives the easiest copy of this hop, which needn't be enough for long-range travel. The barrier's slopes hold only while a strain splits the lowest form's orientations by less than kT.", "notes": ["In its lowest form the added B has taken a site of Be, and the lattice nearby has made room for the Be that it ousted.", "In the search its energy depended noticeably on the supercell's size.", "This charge needn't be the stable one at a given Fermi level.", "In r²SCAN the correction for the charge's images gives +3 Å³ of the relaxation volume of the lowest form, which is less sure for that."], "host_crystal": {"space_group": "P6_3mc", "a_b_c_Å": {"r²SCAN": [2.691, 2.691, 4.371], "HSE06": [2.684, 2.684, 4.357], "PBEsol": [2.692, 2.692, 4.371]}, "volume_per_atom_Å3": {"r²SCAN": 6.85, "HSE06": 6.8, "PBEsol": 6.86}, "bulk_modulus_GPa": {"r²SCAN": 225, "HSE06": 228, "PBEsol": 217}, "elastic_constants_in_r²SCAN_GPa": {"C11": 462, "C12": 125, "C13": 87, "C33": 501, "C44": 149, "C66": 168}, "band_gap_eV": {"r²SCAN": 8.56, "HSE06": 9.65, "PBEsol": 7.52}, "gap_under_pressure_meV_per_GPa": {"r²SCAN": 49.3, "HSE06": 50.0, "PBEsol": 48.1}}, "lowest_form": {"charge": 3, "net_spin_μB": 0, "structure_in_r²SCAN": {"point_group_within_0.1_Å": "1", "in_words": "One B has 4 O at 1.50 to 1.51 Å, and lies on a site of Be, which in the perfect crystal has 4 neighbours at a mean 1.65 Å. One Be lies between the sites, with 4 O at 1.53 to 1.65 Å and 2 Be at 2.01 to 2.09 Å. One Be lies between the sites, with 1 O at 1.52 Å, 2 O at 1.71 to 1.76 Å and 2 Be at 2.01 to 2.10 Å. A site of Be, which in the perfect crystal has 4 neighbours at a mean 1.65 Å, is empty, with 2 O at 1.57 Å and 2 O at 1.75 to 1.81 Å from its middle.", "nearest_atoms_Å": ["B 1.83 -0.12 3.37", "Be -0.99 -0.20 -1.98", "Be 0.03 0.44 -0.36", "O 3.05 -0.83 2.84", "O 1.83 -0.12 4.87", "O 1.81 1.30 2.84", "O 0.60 -0.85 2.88", "O -0.81 -0.10 0.78", "O -2.29 -0.94 -1.66", "O 0.45 -0.81 -1.52", "O -0.81 1.37 -1.52", "O -0.88 -0.13 -3.62", "Be -2.38 -1.00 -3.31", "Be 0.56 2.34 -1.10"]}, "Bader_charges_and_volumes_in_r²SCAN": "B +2.43 e and 1.2 Å³; Be +1.75 e and 1.3 Å³; Be +1.76 e and 1.4 Å³; the perfect host's Be +1.76 e and 1.4 Å³; the perfect host's O -1.76 e and 12.3 Å³", "elastic_dipole_eV": {"r²SCAN": [3.4, 0.9, 22.1, -0.3, -0.1, 1.6], "HSE06": [3.2, 0.9, 21.1, -0.4, -0.2, 1.5], "PBEsol": [2.9, 0.9, 22.1, -0.5, -0.4, 1.3]}, "relaxation_volume_Å3": {"r²SCAN": 6.3, "HSE06": 5.9, "PBEsol": 6.3}, "relaxation_volume_with_the_Fermi_level_at_the_conduction_band_Å3": {"r²SCAN": 30.0, "HSE06": 29.9, "PBEsol": 29.4}}, "saddle": {"charge": 3, "net_spin_μB": 0, "structure_in_r²SCAN": {"point_group_within_0.1_Å": "1", "in_words": "One B lies between the sites, with 3 O at 1.38 to 1.51 Å. One Be lies between the sites, with 4 O at 1.55 to 1.64 Å and 1 Be at 2.10 Å. A site of Be, which in the perfect crystal has 4 neighbours at a mean 1.65 Å, is empty, with 2 O at 1.44 to 1.47 Å and 2 O at 1.75 to 1.76 Å from its middle. The host's other largest moves are Be by 0.58 Å, O by 0.49 Å and Be by 0.31 Å.", "nearest_atoms_Å": ["Be 0.28 -0.29 -0.90", "B -0.45 0.51 0.82", "O 0.16 -0.20 1.83", "O 0.19 1.20 -0.28", "O -1.10 -0.80 -0.25", "O -1.12 1.67 1.52", "O 1.58 -1.04 -0.57", "O 0.17 -0.24 -2.53", "Be 1.71 -1.11 -2.20", "Be 0.17 1.38 -2.68", "Be -1.17 3.95 2.37"]}, "Bader_charges_and_volumes_in_r²SCAN": "B +2.37 e and 1.4 Å³; Be +1.75 e and 1.2 Å³", "elastic_dipole_eV": {"r²SCAN": [15.2, 9.0, 33.1, 0.1, -0.6, -0.5], "HSE06": [15.4, 9.4, 32.1, 0.2, -0.6, -0.4], "PBEsol": [14.5, 8.7, 32.1, -0.1, -0.7, -0.5]}, "relaxation_volume_Å3": {"r²SCAN": 13.6, "HSE06": 13.3, "PBEsol": 13.6}, "relaxation_volume_with_the_Fermi_level_at_the_conduction_band_Å3": {"r²SCAN": 37.3, "HSE06": 37.3, "PBEsol": 36.7}}, "hop": {"largest_moves_between_its_ends": "B by (0.5, 1.3, 0.8) Å, Be by (0.1, 1.1, 0.8) Å and Be by (-0.1, -0.1, 1.1) Å", "barrier_eV": {"r²SCAN": 1.81, "HSE06": 1.84, "PBEsol": 1.88}, "migration_dipole_eV": {"r²SCAN": [13.1, 6.9, 11.0, 0.1, -0.6, -0.5], "HSE06": [13.3, 7.4, 10.9, 0.2, -0.6, -0.4], "PBEsol": [12.6, 6.8, 10.0, -0.1, -0.7, -0.5]}, "migration_volume_Å3": {"r²SCAN": 7.4, "HSE06": 7.4, "PBEsol": 7.2}, "slopes_of_the_barrier": {"meV_per_%_of_biaxial_strain": {"(0 0 1)": {"r²SCAN": -161, "HSE06": -167, "PBEsol": -156}}, "meV_per_%_of_strain_under_uniaxial_stress": {"[1 0 0]": {"r²SCAN": -99, "HSE06": -100, "PBEsol": -95}, "[1 1 0]": {"r²SCAN": -36, "HSE06": -39, "PBEsol": -34}, "[0 1 0]": {"r²SCAN": -47, "HSE06": -49, "PBEsol": -45}}}, "classical_rates_with_an_assumed_prefactor_of_1e13_per_s": {"at_400_°C": {"log10_of_hops_per_s": {"r²SCAN": -0.6, "HSE06": -0.8, "PBEsol": -1.0}, "factor_at_1_GPa_of_pressure": {"r²SCAN": 0.45, "HSE06": 0.45, "PBEsol": 0.46}, "range_of_the_methods_in_decades": 0.5}}}, "agreement_of_the_methods": "Each of the defect's volumes and slopes has 3 methods. Of the 9 that aren't close to zero, they agree on every sign, and their range is a median 5% of the largest size.", "series_in_r²SCAN": {"hydrostatic_pressure": {"volume_change_%": [-1.5, 0.0, 1.5], "pressure_GPa": [3.47, 0.0, -3.27], "lowest_form": {"mean_distance_from_B_to_its_4_nearest_O_Å": [1.5, 1.505, 1.51]}, "saddle": {"mean_distance_from_B_to_its_3_nearest_O_Å": [1.448, 1.445, 1.442]}, "barrier_eV": [1.967, 1.813, 1.659]}, "biaxial_strain_on_(0 0 1)": {"strain_%": [-2.0, -1.0, 0.0, 1.0, 2.0], "stress_GPa": [-12.19, -5.82, 0.0, 5.32, 10.16], "volume_change_per_unit_strain": 1.65, "lowest_form": {"mean_distance_from_B_to_its_4_nearest_O_Å": [1.495, 1.5, 1.505, 1.51, 1.515]}, "saddle": {"mean_distance_from_B_to_its_3_nearest_O_Å": [1.441, 1.443, 1.445, 1.447, 1.449]}, "barrier_eV": [2.119, 1.97, 1.813, 1.65, 1.48]}, "uniaxial_stress_along_[1 0 0]_unless_another_is_named": {"strain_%": [-1.0, 0.0, 1.0], "stress_GPa": [-4.33, 0.0, 4.08], "volume_change_per_unit_strain": 0.62, "lowest_form": {"direction": ["[0 1 0]", null, "[1 0 0]"], "mean_distance_from_B_to_its_4_nearest_O_Å": [1.503, 1.505, 1.507]}, "saddle": {"direction": ["[1 1 0]", null, "[1 0 0]"], "mean_distance_from_B_to_its_3_nearest_O_Å": [1.443, 1.445, 1.444]}, "barrier_eV": [1.873, 1.813, 1.729]}}, "run_times": ["r²SCAN relaxation and search for lower states of the perfect supercell, in the DFT code (224 atoms): 176 s on 8 vCPUs (AMD EPYC).", "r²SCAN relaxation and search for lower states, in the DFT code (225 atoms): 142 s on 8 vCPUs (AMD EPYC 9755).", "r²SCAN relaxations and searches for lower states under strain of the perfect supercell, in the DFT code, 5 runs (224 atoms): 192 to 613 s each on 8 vCPUs (AMD EPYC).", "r²SCAN relaxations and searches for lower states under strain, in the DFT code (225 atoms): 1,600 s on 8 vCPUs (Intel Xeon Platinum 8488C).", "r²SCAN saddle search and search for lower states, in the DFT code (225 atoms): 587 s on 8 vCPUs (AMD EPYC 9755).", "r²SCAN saddle searches and searches for lower states under strain, in the DFT code (225 atoms): 1,105 s on 8 vCPUs (AMD EPYC 9755).", "HSE06 relaxation and search for lower states of the perfect supercell, in the DFT code (224 atoms): 24 s on one H200.", "HSE06 relaxation and search for lower states, in the DFT code (225 atoms): 25 s on one H100.", "HSE06 saddle search and search for lower states, in the DFT code (225 atoms): 37 s on one H100.", "PBEsol relaxation and search for lower states of the perfect supercell, in the DFT code (224 atoms): 72 s on 8 vCPUs (AMD EPYC).", "PBEsol relaxation and search for lower states, in the DFT code (225 atoms): 105 s on 8 vCPUs (AMD EPYC 9755).", "PBEsol saddle search and search for lower states, in the DFT code (225 atoms): 139 s on 8 vCPUs (AMD EPYC 9755)."]}